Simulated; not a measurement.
{"title": "A matched pair for the selective deposition of HfO₂: HfCl₄, with Hacac as the inhibitor, on W(110) and on SiO₂", "precursor": "HfCl₄ [hafnium tetrachloride]", "inhibitor": "Hacac [acetylacetone (enol)]", "co-reactant": "H₂O [water]", "series": ["Selective deposition: HfCl₄ [hafnium tetrachloride], after Hacac [acetylacetone (enol)], on two surfaces. The first is each member in turn, and the second is amorphous SiO₂ with 4.1 OH per nm²", "Selective deposition: each precursor, after Hacac [acetylacetone (enol)], on two surfaces. The first is bare W(110), and the second is amorphous SiO₂ with 4.1 OH per nm²", "Selective deposition: HfCl₄ [hafnium tetrachloride], after each inhibitor, on two surfaces. The first is bare W(110), and the second is amorphous SiO₂ with 4.1 OH per nm²"], "method": "Plane-wave PAW DFT, on periodic slabs. Learned potentials quenched any glass and proposed the poses and paths, and r²SCAN+rVV10 refined the lowest, so it gives the structures, bond lengths and charges. The other functionals' energies are single points on those structures, with hybrids only where the slab has a gap. A lower pose or path may exist, and only a few sorts of first reaction were searched. On a layer those were up to three sorts at what is left of the surface, and one attack on the inhibitor.", "known_errors": "Such calculations failed our test of whether they predict a measured selectivity. A kinetic rule, which we fixed beforehand, turned their energies into a call of growth on one surface, on the other, or with no selectivity. It was right for 22 of 50 published cases (44%), where always saying “no selectivity” is right for 25. Of the 25 selective cases it got 6 and had 3 backwards, and it called 9 of the other 25 selective. Where all the functionals agreed it was right for 19 of 38. On 24 further cases it got 11, as does that same guess. This tests the slabs, the energies and that rule together, and says nothing of any one energy's accuracy. The simpler comparisons of rates that are given here weren't tested themselves, and neither they nor the methods' agreement should be read as a forecast of whether or where a film grows. Each surface is one small, ideal patch, which is taken to stay as it is. A rate is that of the most reactive site that was found, however scarce, so a face with few such sites can seem as reactive as one with many. Steps, grain boundaries, dirt, later reactions, the precursor's decomposition in the gas and the growth of nuclei are left out, so a ratio of first steps' rates isn't a film's selectivity. This method's transition states missed our check against measurements: r²SCAN+rVV10 put 18 of 19, mostly of small molecules on silicon and metals, lower against the gas than experiments do, and was off by 0.38 eV on average (76% of their mean size, or 3.7 decades in a rate at 250 °C), and rev-vdW-DF2 by 0.30 eV (59%). A second check judged r²SCAN+rVV10's mean errors by pass marks that we fixed beforehand. Its measurements are mostly of small molecules, and its desorptions mostly of weakly bound ones, near 200 K. The 55 free-energy barriers to desorption from metals were 22% off, mostly too high, which passes, but is no better than guessing one value for all (rev-vdW-DF2 was 30% off, mostly too low, and misses). Without Au and Ag r²SCAN+rVV10's error is 32%, which would miss. The 31 on bare oxides and graphite were 18% off, which passes (rev-vdW-DF2 was 29% off, and misses). The 20 prefactors of desorption were 1.5 decades off, mostly too high, which only just passes, but is no better than guessing one value for all. The 16 free-energy barriers to a first reaction on metals were 26% off, mostly too low, which misses (rev-vdW-DF2 was 26% off, mostly too low, and misses). The 14 free-energy barriers to a layer's decomposition on metals were 51% off, mostly too high, which misses, and is no better than guessing one value for all (rev-vdW-DF2 was 50% off, and misses). The worst was four times too high, in a perfect layer that left its fragments no free site, and 3 more layers gave no value. The 10 chances that a precursor reacts at a collision were 4.2 decades off, too high in 8, which misses, and is no better than guessing one value for all (rev-vdW-DF2 was 4.0 decades off, too high in 8, and misses). About half of those references are our estimates from the dose that saturates a face, whereas the calculation is for its best site. The 12 chances that H₂ or CH₄ reacts at a collision with a metal were 1.6 decades off, too high in 12, which passes (rev-vdW-DF2 was 1.0 decades off, too high in 10, and passes). The 43 full layers' densities were 27% off, which misses. On metals the outcome was right for 42 of 43 molecules that react on heating, and 18 of 27 that leave whole, which misses. Another 5 of its slowest cases hadn't ended. No rate was checked for a precursor of Mo, Ru or Hf, on a native oxide, or for any precursor on a layer. The SiO₂ slab isn't in its lowest form. The values here count from the slab as it was prepared, unless they say otherwise.", "definitions": "Energies are electronic ones, in eV, with no zero-point term. A binding energy, a top and a reaction energy count from the surface and the molecule apart, and are negative where they lie lower. A reaction's top is its highest saddle, or what stands in for one, and its products may lie higher still. Its barrier is that top above the whole molecule's bound state, as it's given. No barrier was searched between that state and the gas or a path's start, so the desorption barrier is taken as the binding's size. A reaction's values are those of the site where its path was followed, and its product may lie lower at another. A table of the fastest reaction's rates takes each method's own fastest at each temperature. But on a layer each reaction's way in from the gas was followed too, and gives the top where it's the harder step. A layer's loss counts from the intact layer, with any co-reactant apart. It's that of one of the better-held molecules, so a weaker one may go sooner, and the last ones later. A method that has no value for it is given r²SCAN+rVV10's in the fates. Those and the uptakes are a freshly dosed layer's, before any co-reactant. A star marks what is bound to the surface, and ·H a molecule or ligand that has taken up a hydrogen.", "rates": {"about": "Rates are by transition-state theory, from each named method's energies on r²SCAN+rVV10's structures, with a value for each temperature. The spread is the range of the methods' logarithms. rev-vdW-DF2 and optB88-vdW are close kin, so their agreement shows little. Gases are ideal, with their translation, rigid rotation, symmetry number and spin. Calculated vibrations are r²SCAN+rVV10's harmonic ones, of the whole molecule and of the surface's light atoms that it engages. A small imaginary one counts as real, and any under 50 cm⁻¹ is raised to that. Vibrations from the clean face are r²SCAN+rVV10's harmonic ones for the same sort of state without the inhibitor, so they leave out any entropy that crowding takes. Estimated vibrations come from a rule of ours, which turns a gas's rigid motions into soft vibrations and is fitted to calculated ones, so their prefactors are only typical ones. On 919 calculated states, most of them outside that fit, it misses the free energy's thermal part by 12% on average (about 13-fold in a rate at 280 °C), and by far more with bulky ligands, so it's shifted to match a like calculated state where there is one. Every site is taken to cover 0.2 nm², to match the calculated one, to ignore its neighbours and to trap each molecule that strikes it while it's empty. Desorption follows from that by detailed balance. “At once” marks a constant over kT/h, about 10¹³ s⁻¹, where this theory fails and no spread is given. A reaction's rate is how fast an unreacted site is converted for good, if that were its only reaction. A product can fall back until its by-product leaves, or until a further step uses it up, which is assumed to take a second. Only the time that a site spends unreacted is counted, so a rate can exceed that step's. A layer's group that leaves as a molecule counts as lost only once it's in the gas. An H atom that splits off an arriving molecule on a metal is assumed not to return. The rate includes the wait for a molecule, so it can't exceed the collisions, and methods that all reach that limit may still differ on the barrier. Tunnelling, other conformers and a weakly bound molecule's free gliding are left out, so the spread isn't the whole error. These are single steps on an ideal face, and not rates of growth.", "celsius": [150, 250, 350], "pressures_Pa": {"precursor": 10, "inhibitor": 100, "co-reactant": 100}}, "surfaces": {"W(110)": {"is": "bare W(110)", "work_function_eV": {"r²SCAN+rVV10": 4.99}}, "SiO₂": {"is": "amorphous SiO₂ with 4.1 OH per nm²", "note": "This is one patch of 1.5 nm² of one glass, whose sites differ from each other and from other patches'. It has strained small rings, and hollows about 5 Å deep.", "slab's_band_edges_from_the_vacuum_eV": {"r²SCAN+rVV10": {"highest_filled": -8.15, "lowest_empty": -1.93}, "HSE06-D3(BJ)": {"highest_filled": -9.09, "lowest_empty": -1.75}}}}, "precursor_on_the_clean_surfaces": {"W(110)": {"cell": "1.13 nm², 64 atoms before the gas, 3×3 k-points and 510 eV", "whole_molecule": {"held_by": "4 bonds between its Hf and the face's W and 3 bonds between its Cl and the face's W", "shortest_distances_Å": {"its Hf to the face's W": 2.76, "its Cl to the face's W": 2.51}, "its_most_stretched_bond": "Hf–Cl, by 10%", "bader_charge_of_the_bound_molecule_e": -0.65, "binding_energy_eV": {"r²SCAN+rVV10": -3.09, "rev-vdW-DF2": -2.74, "optB88-vdW": -2.7, "spread": "0.39 eV (13%)"}, "vibrations": "calculated", "desorption": {"log10_prefactor_per_second_at_250_C": 17.4, "log10_rate_constant_per_second": {"r²SCAN+rVV10": [-18.1, -11.3, -6.7], "rev-vdW-DF2": [-14.0, -8.0, -3.9], "optB88-vdW": [-13.5, -7.6, -3.6], "spread": [4.6, 3.7, 3.1]}}}, "fastest_reaction_by_r²SCAN+rVV10_at_250_C": {"equation": "HfCl₄ → HfCl₃* + Cl*", "doubts": ["Some of these results are doubtful; see the notes after them."], "sort": "scission of its Hf–Cl bond", "lengths_at_its_top_Å": {"Hf–Cl, parting": 3.27}, "bader_charge_of_the_gas's_atoms_at_its_end_e": -1.16, "reaction_energy_eV": {"rev-vdW-DF2": -2.66, "optB88-vdW": -2.48}, "vibrations": "calculated", "log10_prefactor_per_second_at_250_C": 12.2, "notes_on_the_results": {"doubts": ["By r²SCAN+rVV10 at 250 °C its product mostly falls back, so its rate rests on the assumed further step, and would be higher if that is quicker, as when its parts move apart on the metal or one of them desorbs."]}}}, "SiO₂": {"whole_molecule": {"held_by": "2 bonds between its Hf and the face's O and 2 hydrogen bonds between its Cl and the face's H", "shortest_distances_Å": {"its Hf to the face's O": 2.32, "its Cl to the face's H": 2.36}, "its_most_stretched_bond": "Hf–Cl, by 6%", "bader_charge_of_the_bound_molecule_e": -0.04, "binding_energy_eV": {"r²SCAN+rVV10": -1.32, "rev-vdW-DF2": -1.03, "optB88-vdW": -1.28, "HSE06-D3(BJ)": -1.36, "ωB97M-V": -1.44, "spread": "0.41 eV (31%)"}, "vibrations": "calculated", "desorption": {"log10_prefactor_per_second_at_250_C": 17.4, "log10_rate_constant_per_second": {"r²SCAN+rVV10": [3.0, 5.7, 7.6], "rev-vdW-DF2": [6.4, 8.5, 9.9], "optB88-vdW": [3.5, 6.2, 8.0], "HSE06-D3(BJ)": [2.5, 5.4, 7.3], "ωB97M-V": [1.6, 4.6, 6.7], "spread": [4.8, 3.9, 3.2]}}}, "fastest_reaction_by_r²SCAN+rVV10_at_250_C": {"equation": "O–H* + HfCl₄ → O–HfCl₃* + HCl", "sort": "exchange of its Cl with the face's O–H", "lengths_at_its_top_Å": {"O–H, parting": 1.39, "H–Cl, forming": 1.43, "Hf–O, forming": 2.1}, "reaction_energy_with_the_by_product_in_the_gas_eV": {"r²SCAN+rVV10": -0.56, "rev-vdW-DF2": -0.43, "optB88-vdW": -0.59, "HSE06-D3(BJ)": -0.66, "ωB97M-V": -0.67, "spread": "0.24 eV (43%)"}, "desorption_barrier_of_the_by_product_eV": {"r²SCAN+rVV10": 0.5, "rev-vdW-DF2": 0.4, "optB88-vdW": 0.49, "HSE06-D3(BJ)": 0.43, "ωB97M-V": 0.49, "spread": "0.10 eV (20%)"}, "vibrations": "calculated", "log10_prefactor_per_second_at_250_C": 12.5}}}, "inhibitor_on_the_clean_surfaces": {"W(110)": {"cell": "1.13 nm², 64 atoms before the gas, 3×3 k-points and 540 eV", "whole_molecule": {"held_by": "2 bonds between its O and the face's W and 6 bonds between its C and the face's W", "shortest_distances_Å": {"its O to the face's W": 2.01, "its C to the face's W": 2.2}, "its_most_stretched_bond": "C–O, by 11%", "bader_charge_of_the_bound_molecule_e": -1.36, "binding_energy_eV": {"r²SCAN+rVV10": -3.12, "rev-vdW-DF2": -2.61, "optB88-vdW": -2.42, "spread": "0.70 eV (22%)"}, "vibrations": "calculated", "desorption": {"log10_prefactor_per_second_at_250_C": 20.7, "log10_rate_constant_per_second": {"r²SCAN+rVV10": [-16.9, -9.7, -4.8], "rev-vdW-DF2": [-10.7, -4.7, -0.6], "optB88-vdW": [-8.5, -2.9, 0.9], "spread": [8.4, 6.8, 5.7]}}}, "fastest_reaction_by_r²SCAN+rVV10_at_250_C": {"equation": "Hacac → C₅H₇O₂* + H*, by C–H scission", "doubts": ["Some of these results are doubtful; see the notes after them."], "sort": "scission of one of its C–H bonds", "lengths_at_its_top_Å": {"C–H, parting": 1.46}, "bader_charge_of_the_gas's_atoms_at_its_end_e": -1.91, "vibrations": "calculated", "log10_prefactor_per_second_at_250_C": 13.2, "notes_on_the_results": {"doubts": ["Its reaction energy is that of a lower form of the product, to which no way was calculated."]}}, "other_reactions": [{"equation": "Hacac → acac* + H*, by O–H scission"}]}, "SiO₂": {"whole_molecule": {"held_by": "1 hydrogen bond between its O and the face's H", "shortest_distances_Å": {"its O to the face's H": 1.67}, "bader_charge_of_the_bound_molecule_e": 0.05, "binding_energy_eV": {"r²SCAN+rVV10": -1.15, "rev-vdW-DF2": -1.07, "optB88-vdW": -1.32, "HSE06-D3(BJ)": -1.18, "ωB97M-V": -1.15, "spread": "0.25 eV (22%)"}, "vibrations": "calculated", "desorption": {"log10_prefactor_per_second_at_250_C": 18.1, "log10_rate_constant_per_second": {"r²SCAN+rVV10": [5.5, 7.9, 9.5], "rev-vdW-DF2": [6.5, 8.7, 10.2], "optB88-vdW": [3.5, 6.3, 8.2], "HSE06-D3(BJ)": [5.1, 7.6, 9.3], "ωB97M-V": [5.5, 7.9, 9.6], "spread": [3.0, 2.4, 2.0]}}}, "fastest_reaction_by_r²SCAN+rVV10_at_250_C": {"equation": "OH* + Hacac → acac* + H₂O", "doubts": ["Some of these results are doubtful; see the notes after them."], "sort": "condensation of its O–H with the face's O–H group", "lengths_at_its_top_Å": {"O–H, parting": 1.37, "Si–O, parting": 1.82, "H–O, forming": 1.07, "Si–O, forming": 1.77}, "desorption_barrier_of_the_by_product_eV": {"r²SCAN+rVV10": 0.53, "rev-vdW-DF2": 0.36, "optB88-vdW": 0.45, "HSE06-D3(BJ)": 0.33, "ωB97M-V": 0.49, "spread": "0.20 eV (38%)"}, "vibrations": "calculated", "log10_prefactor_per_second_at_250_C": 11.8, "notes_on_the_results": {"doubts": ["A stretch of its way has no located saddle, and a higher one may lie there."]}}, "other_reactions": [{"equation": "Hacac → acac* + H*, by O–H scission, opening one of the face's Si–O bonds", "notes_on_the_results": {"doubts": ["At 250 °C its product mostly falls back."]}}]}}, "inhibitor_layers": {"W(110)": {"form": "a layer of C₅H₇O₂ from Hacac, held by C–W and O–W bonds (Hacac → C₅H₇O₂* + ½ H₂)", "molecules_in_the_cell": 4, "molecules_per_nm2": 2.7, "height_Å": 4.1, "bonds_to_the_face": {"C–W": {"for_each_molecule": 4.0, "mean_Å": 2.34}, "O–W": {"for_each_molecule": 4.5, "mean_Å": 2.16}}, "share_of_the_face_hidden_from_above": 0.91, "widest_opening_from_above_Å": 1.3, "widest_opening_with_one_missing_Å": 5.1, "energy_of_adding_the_first_eV": {"r²SCAN+rVV10": -3.42, "rev-vdW-DF2": -3.03, "optB88-vdW": -3.04, "spread": "0.39 eV (11%)"}, "loss_by_H₂O": {"equation": "C₅H₇O₂* + H₂O → Hacac + OH*", "doubts": ["Some of these results are doubtful; see the notes after them."], "note": "In r²SCAN+rVV10 its top is crossed far faster than this, and the rate is set by the escape of what leaves.", "reaction_energy_with_the_by_product_adsorbed_eV": {"r²SCAN+rVV10": 0.06, "rev-vdW-DF2": 0.15, "optB88-vdW": 0.13, "spread": "0.09 eV"}, "reaction_energy_with_the_by_product_in_the_gas_eV": {"r²SCAN+rVV10": 2.45, "rev-vdW-DF2": 2.14, "optB88-vdW": 2.11, "spread": "0.34 eV (14%)"}, "the_same_with_the_product_settled_to_a_lower_form_which_the_rates_do_not_use_eV": {"r²SCAN+rVV10": 1.88, "rev-vdW-DF2": 1.63, "optB88-vdW": 1.62, "spread": "0.26 eV (14%)"}, "vibrations": "calculated", "notes_on_the_results": {"doubts": ["The layer is crowded, in that its weakest molecule gains 0.5 eV less than a lone one in r²SCAN+rVV10. Any one molecule's loss can relieve that, so a fast loss may only thin the layer."]}}}, "SiO₂": {"doubts": ["Some of these results are doubtful; see the notes after them."], "molecules_in_the_cell": 1, "molecules_per_nm2": 0.7, "height_Å": 4.3, "bonds_to_the_face": {"O–Si": {"for_each_molecule": 2.0, "mean_Å": 1.82}}, "hydrogen_bonds": {"the face's O–H to its O": {"for_each_molecule": 1.0, "mean_Å": 1.97}}, "share_of_the_face_hidden_from_above": 0.24, "widest_opening_from_above_Å": 8.0, "face's_protons_left_in_the_cell": {"O–H": 7}, "energy_of_adding_the_first_eV": {"r²SCAN+rVV10": -1.19, "rev-vdW-DF2": -1.0, "optB88-vdW": -1.19, "HSE06-D3(BJ)": -1.16, "ωB97M-V": -1.25, "spread": "0.25 eV (21%)"}, "notes_on_the_results": {"doubts": ["By r²SCAN+rVV10 this form wouldn't be taken up in 100 s at 100 Pa and then stay for a second, between 100 and 300 °C, so the layer may not form.", "The layer that we call full hides 24% of the face, not counting the face's own groups, and has an opening 8.0 Å wide. One more molecule can be added, and only our criterion on its energy stops the layer there."]}}}, "precursor_on_a_full_layer": {"W(110)": {"cell": "1.48 nm², with 140 atoms in the slab and its layer, 2×2 k-points and a cutoff of 540 eV", "whole_molecule": {"held_by": "no bond or hydrogen bond, going by distances", "shortest_distances_Å": {"its Hf to an inhibitor's H": 2.77}, "height_of_its_Hf_above_the_undisturbed_layer's_highest_heavy_atom_Å": 3.1, "bader_charge_of_the_bound_molecule_e": -0.01, "binding_energy_eV": {"r²SCAN+rVV10": -0.41, "rev-vdW-DF2": -0.32, "optB88-vdW": -0.48, "spread": "0.16 eV (39%)"}, "vibrations": "estimated", "desorption": {"log10_rate_constant_per_second": {"r²SCAN+rVV10": ["at once", "at once", "at once"], "rev-vdW-DF2": ["at once", "at once", "at once"], "optB88-vdW": [12.1, 13.0, "at once"]}}}, "other_reactions": [{"equation": "[C₅H₇O₂]* + HfCl₄ → Cl* + [C₅H₇O₂]HfCl₃*, where the inhibitor's group is in square brackets", "doubts": ["Some of these results are doubtful; see the notes after them."], "notes_on_the_results": {"doubts": ["At 250 °C its product mostly falls back.", "Its saddle wasn't followed down to the reactants and the products."]}}]}, "SiO₂": "It wasn't calculated, since this layer isn't shown to stay at any of these temperatures, by any of the methods."}, "precursor_on_a_layer_with_one_molecule_missing": {"W(110)": {"cell": "1.48 nm², with 126 atoms in the slab and its layer, 2×2 k-points and a cutoff of 540 eV", "not_searched": ["No further reaction was searched, since in the learned potential the precursor reacts freely with the face itself."], "whole_molecule": {"held_by": "bonding of its Hf to the face's W and bonding of its Cl to the face's W", "shortest_distances_Å": {"its Cl to the face's W": 2.52, "its Hf to the face's W": 2.81}, "height_of_its_Hf_above_the_undisturbed_layer's_highest_heavy_atom_Å": -0.9, "bader_charge_of_the_bound_molecule_e": -0.73, "binding_energy_eV": {"r²SCAN+rVV10": -3.0, "rev-vdW-DF2": -2.57, "optB88-vdW": -2.6, "spread": "0.43 eV (14%)"}, "vibrations": "estimated", "desorption": {"log10_prefactor_per_second_at_250_C": 18.3, "log10_rate_constant_per_second": {"r²SCAN+rVV10": [-16.7, -10.0, -5.4], "rev-vdW-DF2": [-11.6, -5.9, -2.0], "optB88-vdW": [-12.0, -6.2, -2.3], "spread": [5.1, 4.1, 3.4]}}}, "fastest_reaction_by_r²SCAN+rVV10_at_250_C": {"equation": "HfCl₄ → HfCl₃* + Cl*", "doubts": ["Some of these results are doubtful; see the notes after them."], "sort": "scission of its Hf–Cl bond", "lengths_at_its_top_Å": {"Hf–Cl, parting": 2.99}, "reaction_energy_eV": {"r²SCAN+rVV10": -2.96, "rev-vdW-DF2": -2.53, "optB88-vdW": -2.5, "spread": "0.46 eV (16%)"}, "vibrations": "from the clean face and estimated", "log10_prefactor_per_second_at_250_C": 13.1, "notes_on_the_results": {"doubts": ["By r²SCAN+rVV10 at 250 °C its product mostly falls back, so its rate rests on the assumed further step, and would be higher if that is quicker, as when its parts move apart on the metal or one of them desorbs."]}}, "other_reactions": [{"equation": "HfCl₄ → its products* (Hf–Cl parted)", "doubts": ["Some of these results are doubtful; see the notes after them."], "r²SCAN+rVV10": {"reaction_energy_eV": -2.67}, "notes_on_the_results": {"doubts": ["No barrier was found.", "At 250 °C its product mostly falls back.", "That nothing hinders its way from the gas is the learned potential's finding alone."]}}]}, "SiO₂": "It wasn't calculated, since this layer isn't shown to stay at any of these temperatures, by any of the methods."}, "comparison": {"about": "These are calculated steps on ideal slabs, and no forecast of whether or where a film grows, even where the methods agree. A rule that we built on such steps called 22 of 50 published cases of selective deposition rightly (44%), where always saying “no selectivity” gets 25. What follows comes from the same states as the rates above. The precursor's uptake is how often an empty site gains it for at least a second. Where the bound molecule stays that long, every collision is assumed to count, less any that a calculated saddle before that state turns back. Otherwise it's the collisions times the chance of its likeliest reaction that leaves its central atom there. It has a range where a product can fall back or carry that atom off, or where the whole molecule, if it ignored its neighbours, would fill most sites but leaves within a second, as the further step that uses that state up takes a second or no time. Where r²SCAN+rVV10 has a by-product leave within that second, its calculated exit is the further step, and gives no range. By our own criterion the inhibitor stays where a lone molecule takes the layer's form within 100 s at 100 Pa, and then can't return to the gas within a second. A form that loses an H to a metal, or an acidic one to a bare metallic nitride's N or a metal's adsorbed O (whose hop to the metal is assumed), stays instead unless it's over 0.2 eV uphill in free energy, with that H adsorbed or gone as H₂ at 0.1 Pa, and always where we lack the H's energy. The layer is then taken to be complete, unless heat removes one of its molecules, or takes one over the top of a scission on a metal (other than a β hydrogen's), within a second, which may only thin it, and the precursor then has no rate. Nor has it where a form that wouldn't last crosses such a top, or loses one of two fragments other than H, sooner than it returns to the gas. Otherwise, where no form stays the surface is taken to be clean, though a few molecules may still break there, and where only another form does, whose layer wasn't calculated, the precursor has no rate. A layer is full by our own cut-off on what a further molecule gains, and a missing molecule's site is as it was before the inhibitor came. Further bonds, cross-links and reactions of a molecule's leftover ligands are left out, and only a few sorts of loss were searched. A form that has given off a by-product is assumed not to return, though on a hydroxylated oxide it might, by taking a neighbouring OH's proton.", "the_inhibitor's_fate": {"W(110)": {"note": "These leave out its decomposition, which has no calculated rate.", "r²SCAN+rVV10": ["stays unless it decomposes", "stays unless it decomposes", "stays unless it decomposes"], "rev-vdW-DF2": ["stays unless it decomposes", "stays unless it decomposes", "stays unless it decomposes"], "optB88-vdW": ["stays unless it decomposes", "stays unless it decomposes", "stays unless it decomposes"]}, "SiO₂": {"r²SCAN+rVV10": ["reacts too slowly to stay", "doesn't stay", "doesn't stay"], "rev-vdW-DF2": ["reacts too slowly to stay", "doesn't stay", "doesn't stay"], "optB88-vdW": ["reacts too slowly to stay", "doesn't stay", "doesn't stay"], "HSE06-D3(BJ)": ["reacts too slowly to stay", "doesn't stay", "doesn't stay"], "ωB97M-V": ["reacts too slowly to stay", "reacts too slowly to stay", "doesn't stay"]}}, "log10_of_the_precursor's_uptake_on_W(110)_over_that_on_SiO₂": {"without the inhibitor": {"r²SCAN+rVV10": [0.0, 0.0, 0.0], "rev-vdW-DF2": [0.1, 0.4, 1.0], "optB88-vdW": [0.0, 0.0, 0.1], "spread": [0.1, 0.4, 1.0]}}, "at_250_C": {"the inhibitor": "By r²SCAN+rVV10, on W(110) the inhibitor stays unless it decomposes, and on SiO₂ it doesn't stay. On W(110) the layer's form comes from scission of its O–H bond, but a lone molecule mostly reacts by scission of one of its C–H bonds, from which no way to that form was calculated. On W(110) no rate is given for the layer's loss by heat. On SiO₂ the inhibitor would react in about 10^3.6 s, so a longer dose or a slightly lower barrier would leave some of it.", "without the inhibitor": "By r²SCAN+rVV10, on W(110) the precursor binds by 3.1 eV and stays, and is assumed to be taken up at every collision, which is an upper limit, as any barrier on its way in is left out. On SiO₂ the precursor is taken up by reacting (O–H* + HfCl₄ → O–HfCl₃* + HCl), at about 10^4 s⁻¹. Its calculated uptake is within tenfold on the two by all 3 methods. It's over 1 s⁻¹ on both by all 3 methods."}}}